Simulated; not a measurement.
{"formula": "Ag3Hg2In3Te8", "space_group": "P-4", "property": "piezoelectric response", "method": {"name": "r²SCAN+rVV10, from the Berry phases and stresses of strained cells, the Born charges and the vibrations at Γ, at 0 K, with the response to a field in r²SCAN", "program": "dft", "known_error": "In our tests of r²SCAN on three crystals like wurtzite, d₃₃ was 2 to 20% from the measured one, and a soft crystal's coefficients, or those whose electrons' and atoms' parts largely cancel, can be much further off."}, "notes": ["The coefficients are the independent ones of one domain, in Voigt's notation, with x along a and y in the plane of a and b. e is for a held strain, and d for a free crystal. Both change sign in the inverted crystal.", "The values leave out spin–orbit coupling.", "The remaining notes are on the crystal's structure and ground state.", "The ground state's band edges weren't searched for again with spin–orbit coupling, so its gap with that may be too wide. The ground state's two gaps alone don't show whether spin–orbit coupling has inverted the bands.", "r²SCAN+rVV10 puts Cu's and Ag's filled d levels too high, so such a compound's gap is typically 0.6 to 1.1 eV too narrow, and can close.", "With spin–orbit coupling a gap in r²SCAN+rVV10 is usually too narrow, unless the bands are inverted, so it needn't be nearer the real one than the gap without."], "caution": "Some of these results are doubtful; see the notes after them.", "values": {"largest_longitudinal_e_C_per_m2": null, "largest_longitudinal_d_pC_per_N": null, "largest_shear_d_pC_per_N": null, "size_of_hydrostatic_d_pC_per_N": null, "largest_longitudinal_g_mV_m_per_N": null, "largest_thickness_coupling_k2_percent": null, "largest_shear_thickness_coupling_k2_percent": null, "largest_clamped_film_e31f_C_per_m2": null, "largest_harvesting_figure_GPa": null, "e_C_per_m2": null, "d_pC_per_N": null}, "structure": {"cell": {"a": 6.488, "c": 12.83}, "sites": [["Ag", "1a", 0, 0, 0], ["Ag", "2g", 0, 0.5, 0.2454], ["Hg", "1b", 0, 0, 0.5], ["Hg", "1d", 0.5, 0.5, 0.5], ["In", "1c", 0.5, 0.5, 0], ["In", "2g", 0, 0.5, 0.7504], ["Te", "4h", 0.2463, 0.2478, 0.1237], ["Te", "4h", 0.2452, 0.747, 0.3711]], "relaxed_in": "r²SCAN+rVV10", "starting_structure": "a calculated one from the Materials Project"}, "ground_state": {"method": "r²SCAN+rVV10", "program": "dft", "energy_above_hull_meV_per_atom": 3, "magnetic_order": "none"}, "notes_on_the_results": {"notes": ["The numbers that follow are only as calculated, and are too unsure to count as results. In r²SCAN+rVV10 the least direct gap is only 0.27 eV, under our limit of 0.3 eV, below which the response to a field may not be converged.", "Piezoelectric stress coefficients, with x along a and y in the plane of a and b: e₁₄ = 0.12, e₁₅ = −0.02, e₃₁ = 0.00 and e₃₆ = 0.06 C/m². Strain coefficients, for a free crystal, as calculated but too unsure to count: d₁₄ = 6.2, d₁₅ = −0.9, d₃₁ = 0.0 and d₃₆ = 3.3 pC/N.", "Elastic constants, with the atoms free and no field: C₁₁ = 55.0, C₁₂ = 38.9, C₁₃ = 39.4, C₃₃ = 54.6, C₄₄ = 19.1, C₆₆ = 19.1 and C₁₆ = 0.1 GPa.", "The longitudinal e is largest in size along (x, y, z) = (0.54, 0.61, 0.58), at +0.12 C/m². Of that, −0.77 comes from the electrons with the atoms held, and +0.89 from the atoms' shifts.", "A plate's most nearly longitudinal thickness vibration has a coupling k² of up to 0.1%, with the plate's normal along (x, y, z) = (0.54, 0.62, 0.57). Along it, the static permittivity with the cell held is 15.5, and the stiffness against stretching is 70 GPa. A shear thickness vibration's k² is up to 0.5%, with the normal along (x, y, z) = (0.66, 0.75, 0.00). Its motion is along (x, y, z) = (0.00, 0.00, 1.00), with an e of 0.12 C/m² in size and a stiffness at zero field of 19.1 GPa. The static permittivity along that normal is 15.7.", "In a film that its substrate holds in the plane, the transverse coefficient e₃₁,f, which is the charge on its faces for a stretch in the plane, is up to 0.13 C/m² in size, with the film's normal along (x, y, z) = (0.54, 0.58, 0.60). With that normal, e₃₁,f is −0.13 C/m² for a stretch along (x, y, z) = (−0.29, −0.55, 0.79), against −0.10 for one across that. Of the −0.13, +0.71 comes from the electrons with the atoms held, and −0.84 from the atoms' shifts. The harvesting figure e₃₁,f²/ε is up to 0.12 GPa, with the normal along (x, y, z) = (0.54, 0.58, 0.61), where the film's relative permittivity is 15.5.", "In size, the largest longitudinal d is 3.0 pC/N, along (x, y, z) = (0.54, 0.61, 0.58). The largest voltage coefficient g of a plate with electrodes on its faces, which is d over the free crystal's permittivity, both along its normal, is 22.1 mV m/N, along (x, y, z) = (0.54, 0.61, 0.58). The largest shear coefficient of any cut is 6.2 pC/N in size, with the field along (x, y, z) = (0.66, 0.75, 0.00), and the shear in a plane that contains the field. The crystal isn't polar, so an equal pressure on all sides gives no polarisation.", "The electrons' and the atoms' parts largely cancel, so e and the figures that follow from it are rough.", "A run warned that its k-mesh is coarse for the Berry phase, since the states at two neighbouring points overlap by only 0.79. So e and the figures that follow from it may be off, by an amount that we haven't tested."]}, "run_times": {"this_property": ["r²SCAN+rVV10 finite-difference Γ-point phonons with their ground state (16 atoms, 64 k-points): 6.6 min on 16 vCPUs (AMD EPYC).", "r²SCAN DFPT permittivity and Born charges with their ground state (16 atoms, 64 k-points, further k-points of its own for the field's response): 7.0 min on 16 vCPUs (AMD EPYC).", "r²SCAN+rVV10 single point with Berry-phase polarisation, 5 runs (16 atoms, 196 k-points): 35 to 74 s each on 16 vCPUs (AMD EPYC), summing to 4.9 min.", "Together these used 4.9 vCPU-hours."]}}